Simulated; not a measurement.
{"formula": "Y3ZnAl3", "space_group": "C2/m", "property": "relaxed structure and formation energy", "method": {"name": "r²SCAN", "program": "dft", "known_error": "On alloys and other crystals with few anions or none in our tests, it missed measured formation enthalpies by 0.05 eV per atom and volumes by 1.5% on average. Its competing phases and elements may have used any of our builds. Put on one zero, their energies agreed within 0.13 meV per atom in nine of ten, but about one magnetic run in fifty ended in another state."}, "notes": ["A learned potential took the relaxation's first steps, and DFT finished it. No distortion of lower symmetry was looked for, except any that an order of spins or orbitals brings, so the crystal may be unstable against one.", "The hull is built from a list of measured and predicted phases of these elements, in the same method. Most of those were relaxed by a learned potential and then loosely by DFT, which in a few left the potential's cell as it was.", "In our tests the cohesive energies of 22 transition metals missed by 0.4 eV per atom on average, and a compound carries its elements' errors in proportion.", "The states at the Fermi level are averaged over about 0.1 eV.", "A label such as Y1 counts that element's sites, in the structure's order.", "The formation energy is relative to hcp Y (ferromagnetic in r²SCAN, unlike the real metal; the moments lower that metal by about 40 meV per Y atom), hcp Zn and fcc Al.", "Our list of phases has no other structure of this formula, so none was compared."], "caution": "Some of these results are doubtful; see the notes after them.", "structure": {"cell": {"a": 10.856, "b": 4.432, "c": 14.402, "beta": 110.04}, "sites": [["Y", "4i", 0.037, 0, 0.3824], ["Y", "4i", 0.1018, 0, 0.9209], ["Y", "4i", 0.2437, 0, 0.2236], ["Zn", "4i", 0.2529, 0, 0.6059], ["Al", "4i", 0.3668, 0, 0.4565], ["Al", "4i", 0.3914, 0, 0.9244], ["Al", "4i", 0.46, 0, 0.7648]], "relaxed_in": "r²SCAN", "before_relaxation": {"source": "a calculated one from the Alexandria database", "space_group": "C2/m", "cell": {"a": 10.871, "b": 4.457, "c": 14.362, "beta": 109.8}, "sites": [["Y", "4i", 0.0379, 0, 0.3823], ["Y", "4i", 0.1013, 0, 0.9204], ["Y", "4i", 0.2438, 0, 0.2222], ["Zn", "4i", 0.2527, 0, 0.607], ["Al", "4i", 0.3677, 0, 0.4554], ["Al", "4i", 0.3898, 0, 0.9254], ["Al", "4i", 0.4617, 0, 0.7656]]}}, "values": {"formation_energy_eV_per_atom": -0.491, "energy_above_hull_meV_per_atom": 6, "cohesive_energy_eV_per_atom": 4.01, "band_gap_eV": 0.0, "states_at_fermi_level_per_eV_per_atom": 0.48, "unenhanced_sommerfeld_coefficient_mJ_per_K2_per_mol_of_atoms": 1.14, "density_g_per_cm3": 4.21, "volume_Å3_per_atom": 23.25, "magnetic_order": "ferromagnetic", "kind_of_order_is_decided_in_this_method": true, "net_moment_μB_per_formula_unit": 0.71, "dimensions_of_bonding": 3, "is_polar": false, "nearest_neighbours_Å": {"Zn–Al": 2.57, "Al–Al": 2.61, "Y–Al": 3.07}, "neighbours": {"Y1": "7 Al at 3.07 to 3.37 Å, 4 Zn (2 at 3.14, 1 at 3.21 and 1 at 3.27 Å) and 4 Y (1 at 3.71, 1 at 3.74 and 2 at 3.91 Å)", "Y2": "7 Al at 3.12 to 3.20 Å and 4 Y (1 at 3.61, 1 at 3.68 and 2 at 3.80 Å)", "Y3": "6 Al (2 at 3.08, 2 at 3.16 and 2 at 3.17 Å), 2 Zn at 3.30 Å and 6 Y at 3.61 to 3.91 Å", "Zn": "4 Al (2 at 2.57, 1 at 2.60 and 1 at 2.82 Å) and 6 Y at 3.14 to 3.30 Å", "Al1": "3 Zn (2 at 2.57 and 1 at 2.82 Å), 1 Al at 2.73 Å and 6 Y at 3.12 to 3.37 Å", "Al2": "2 Al at 2.61 and 2.65 Å (106° apart) and 7 Y at 3.08 to 3.20 Å", "Al3": "1 Zn at 2.60 Å, 1 Al at 2.65 Å (Zn–Al–Al 110°) and 7 Y (2 at 3.07, 3 at 3.16 and 2 at 3.17 Å)"}, "shortest_distances_of_other_pairs_Å": {"Zn–Zn": 3.75}, "lowest_mixture_of_other_formulas": [{"formula": "YAl", "space_group": "Pbcm", "share_of_atoms": 0.571, "formation_energy_eV_per_atom": -0.479, "structure_is_by_analogy": true}, {"formula": "YZnAl", "space_group": "Pnma", "share_of_atoms": 0.429, "formation_energy_eV_per_atom": -0.52, "structure_is_by_analogy": true}], "energy_above_that_mixture_meV_per_atom": 6}, "notes_on_the_results": {"notes": ["The relaxed crystal is itself among the listed phases, one from Alexandria.", "DFT often gives a metal weak moments that the real one lacks, so this one's may not be real."]}, "run_times": {"relaxation_and_ground_state": ["The learned potential PET-MAD, first guess at the structure, which DFT may not use (14 atoms): 16 s on 4 vCPUs (AMD EPYC).", "r²SCAN single point, 2 runs (14 atoms): 16 s (120 k-points, light settings) and 18 s (36 k-points, spin-polarised) on 4 vCPUs (AMD EPYC).", "r²SCAN single point, 11 runs: from 11 s (14 atoms, 120 k-points, spin-polarised, light settings) to 47 s (28 atoms, 60 k-points, spin-polarised, light settings) on 16 vCPUs (AMD EPYC), summing to 4.0 min.", "r²SCAN relaxation, 3 runs (14 atoms): from 13 s (144 k-points, 5 steps) to 36 s (144 k-points, spin-polarised, 6 steps) on 16 vCPUs (AMD EPYC), summing to 73 s.", "r²SCAN single point with band energies (14 atoms, 288 k-points, bands at 232 k-points, spin-polarised): 35 s on 16 vCPUs (AMD EPYC).", "Together these used 95 vCPU-minutes."]}}